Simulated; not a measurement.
{"formula": "CrHfN", "space_group": "P4/nmm", "property": "magnetic ground state among collinear orders", "method": {"name": "r²SCAN", "program": "dft", "known_error": "On metals of V to Ni other than oxides and halides in our tests, it told rightly whether a magnet has a net moment or is an antiferromagnet in 82 of 96, made strong magnets' net moments 14% too large on average, and gave moments to 13 of 22 that have no magnetic order. Its competing phases and elements may have used any of our builds. Put on one zero, their energies agreed within 0.13 meV per atom in nine of ten, but about one magnetic run in fifty ended in another state."}, "notes": ["The moments are spins alone, and a site's is that within a sphere whose radius is about 0.4 of its atom's shortest bond.", "The values with spin–orbit coupling rest on a further run, with no atom moved and the spins started along c. All the others leave it out.", "Plain r²SCAN's moments in the antiferromagnetic metals that we tested were about right where the measured ones are large, but 1 to 2 μB too high where those are about 2 μB or less. Plain r²SCAN also gives moments, small or large, to many metals that have no magnetic order.", "r²SCAN puts the magnetic metals Cr, Fe and Co too low in energy beside many of their compounds, so this crystal's energy above the hull may be too high."], "caution": "Some of these results are doubtful; see the notes after them.", "values": {"magnetic_order": "antiferromagnetic", "kind_of_order_is_decided_in_this_method": true, "net_moment_μB_per_formula_unit": 0.0, "site_moments_μB": {"Cr": [1.87, -1.87], "Hf": [0.05, -0.05]}, "with_spin_orbit": {"sizes_of_spin_moments_μB": {"Cr": 1.88}}, "without_it_on_the_same_k_points": {"sizes_of_spin_moments_μB": {"Cr": 1.88}}, "list_of_orders": [{"order": "spins opposed in all of the Cr–Cr pairs at 2.46 Å, all at 6.63 Å and none at 7.35 Å", "energy_meV_per_magnetic_atom": -166}, {"order": "the ground state's order (spins opposed in all of the Cr–Cr pairs at 2.46 Å, none at 6.63 Å and all at 7.35 Å)", "energy_meV_per_magnetic_atom": -164}, {"order": "spins opposed in 3/4 of the Cr–Cr pairs at 2.46 Å, 1/4 at 6.63 Å and all at 7.35 Å (1.2 μB on Cr)", "energy_meV_per_magnetic_atom": -47}, {"order": "spins opposed in half of the Cr–Cr pairs at 2.46 Å, half at 6.63 Å and all at 7.35 Å (0.8 μB on Cr)", "energy_meV_per_magnetic_atom": -28}, {"order": "parallel spins (0.2 μB on Cr)", "energy_meV_per_magnetic_atom": 0}]}, "structure": {"origin_choice": 2, "cell": {"a": 3.132, "c": 7.457}, "sites": [["Cr", "2c", 0.25, 0.25, 0.0814], ["Hf", "2c", 0.25, 0.25, 0.6646], ["N", "2c", 0.25, 0.25, 0.3613]], "relaxed_in": "r²SCAN", "starting_structure": "a calculated one from the Alexandria database"}, "ground_state": {"method": "r²SCAN", "program": "dft", "energy_above_hull_meV_per_atom": 68}, "notes_on_the_results": {"notes": ["By their coarse meshes of k-points, the list's energies can be several meV off.", "Spins are opposed in all of the Cr–Cr pairs at 2.53 Å and in none at 3.13 Å. The spins form (001) layers 1.2 to 6.2 Å apart, two up and two down.", "This is the lowest state found from 17 collinear starts. The list's distances and energies, per Cr, are from rougher runs with fewer k-points, on the structure relaxed from parallel spins. With the two compared states relaxed and with the full k-points, this state lies 208 meV per Cr below parallel spins. The order that is lowest in the list ends 3.3 meV per Cr above this one. The list leaves out further states, from −21 up."]}}